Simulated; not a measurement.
{"formula": "RbCr(C2O4)2·2H2O", "space_group": "C2/m", "property": "effective masses", "method": {"name": "r²SCAN+U without spin–orbit coupling or phonons, as the bare bands' conductivity masses, averaged over each edge's carriers at 300 K", "program": "The DFT code and BoltzTraP2 26.3.1"}, "notes": ["A carrier's mass is the harmonic mean over directions.", "The distance to the next band is the least at one k-point, among the states within 0.1 eV of the edge.", "A density-of-states mass is that of one band with both spins which would hold as many carriers.", "The moments are held in their order, which a real crystal may have lost at 300 K. Another order, even of nearly the same energy, can halve or double a heavy mass.", "These masses can depend strongly on the U, and with the same U two codes differed by a quarter in one of our tests. Real carriers in such a crystal may hop as small polarons, which are left out.", "Coordinates of k are in the reciprocal axes of the conventional cell.", "The remaining notes are on the crystal's structure and ground state.", "In our tests on oxides, the gap in r²SCAN with a U missed measured ones by 0.5 eV on average, and was about as often too wide as too narrow.", "r²SCAN+U can choose the wrong magnetic order, or give one to a crystal that really has none."], "caution": "Some of these results are doubtful; see the notes after them.", "structure": {"cell": {"a": 6.648, "b": 7.22, "c": 10.214, "beta": 91.55}, "sites": [["Rb", "2a", 0, 0, 0], ["Cr", "2d", 0, 0.5, 0.5], ["H", "8j", 0.1521, 0.1122, 0.4028], ["C", "8j", 0.129, 0.3922, 0.2541], ["O", "4i", 0.2107, 0, 0.4444], ["O", "8j", 0.064, 0.3204, 0.3622], ["O", "8j", 0.1883, 0.3047, 0.1612]], "relaxed_in": "r²SCAN+U (U = 1 eV on Cr)", "starting_structure": "a measured one from the Crystallography Open Database"}, "values": {"electron_mass_mₑ": 11, "electron_masses_by_direction_mₑ": {"along b": 6.0, "along a": 15, "along c": 23}, "electron_density_of_states_mass_mₑ": 6.6, "effective_density_of_conduction_states_at_300_K_per_cm3": 4.3e+20, "conduction_bottom_at": "Γ", "distance_to_the_next_conduction_band_of_its_spin_eV": 0.03, "distance_to_the_conduction_bottom_of_the_other_spin_eV": 0.05, "hole_mass_mₑ": 6.5, "hole_masses_by_direction_mₑ": {"along b": 4.2, "along [10−1]": 5.3, "at 24° from [101]": 26}, "hole_density_of_states_mass_mₑ": 6.6, "effective_density_of_valence_states_at_300_K_per_cm3": 4.2e+20, "valence_top_at": "zone-boundary point k = (0.5, 0.5, 0)", "distance_to_the_next_valence_band_of_its_spin_eV": 0.17, "distance_to_the_valence_top_of_the_other_spin_eV": 0.28}, "ground_state": {"method": "r²SCAN+U", "program": "dft", "energy_above_hull_meV_per_atom": 46, "magnetic_order": "ferromagnetic", "kind_of_order_is_decided_in_this_method": false}, "notes_on_the_results": {"notes": ["The remaining notes are on the crystal's structure and ground state.", "The magnetic order is undecided, since the lowest states are too close to rank with confidence.", "The gap depends on the order: in r²SCAN+U and on the same k-points, another state, with opposed spins and no net moment, has a gap that is 0.08 eV wider."], "on_the_method": {"known_error": "We have no test on magnets or on bands as narrow as its electrons' and holes', whose masses depend strongly on the functional and the U, and whose real carriers often hop as small polarons."}}, "run_times": {"this_property": ["r²SCAN+U single point with band energies, 4 runs (20 atoms, 192 k-points, spin-polarised): from 29 s (bands at 78 k-points) to 51 s (bands at 320 k-points) on 16 vCPUs (AMD EPYC), summing to 2.7 min.", "BoltzTraP2, band interpolation and Boltzmann transport (20 atoms, 11 bands, 337 irreducible k-points): 5 s on 4 vCPUs (Intel Xeon).", "Together these used 43 vCPU-minutes."]}}